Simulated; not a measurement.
{"formula": "RbPb2Cl5", "space_group": "P2_1/c", "property": "an insulator's quasiparticle gap, with spin–orbit coupling", "method": {"name": "G₀W₀ with spin–orbit coupling, starting from the crystal as relaxed in r²SCAN+rVV10", "program": "dft", "run_in": "G₀W₀ with spin–orbit coupling", "as_run": ["G₀W₀ from r²SCAN, by the DFT code, on the structure that r²SCAN+rVV10 relaxed in the DFT code, with the screening's full dependence on frequency and without phonons. Each band edge is then moved as spin–orbit coupling moves it in r²SCAN."], "by_quantity": ["band gap, least direct gap: G₀W₀ from r²SCAN, plus r²SCAN's shift by spin–orbit coupling"], "in_general": "One step of many-body perturbation theory corrects the band edges, usually r²SCAN's. With elements beyond Ni, each then moves as spin–orbit coupling moves it in r²SCAN. Excitons and phonons are left out. On 23 heavy-atom crystals it missed measured gaps by 0.2 eV on average and 0.9 at worst, mostly too wide. Beyond those, CsF's was 0.8 too narrow. Copper's filled d levels make gaps about 1 eV too narrow, probably partly because our basis is incomplete. The DFT code calculates the quasiparticle levels, and r²SCAN's with and without the coupling. Our own scripts extrapolate the first in plane waves and k-points, interpolate them onto the crystal's denser bands, and add the coupling's effect.", "caveats": ["No parameter was fitted to measurement, but r²SCAN is G₀W₀'s usual start here because it came nearest to measured gaps in tests, which may have included this crystal."]}, "notes": ["G₀W₀ from r²SCAN, by the DFT code, on the structure that r²SCAN+rVV10 relaxed in the DFT code, with the screening's full dependence on frequency and without phonons. Each band edge is then moved as spin–orbit coupling moves it in r²SCAN."], "structure": {"cell": {"a": 8.969, "b": 7.933, "c": 12.452, "beta": 90.12}, "sites": [["Rb", "4e", 0.0097, 0.0602, 0.3322], ["Pb", "4e", 0.2485, 0.566, 0.4935], ["Pb", "4e", 0.4941, -0.0138, 0.6748], ["Cl", "4e", 0.0414, 0.1808, 0.0753], ["Cl", "4e", 0.2768, 0.152, 0.8102], ["Cl", "4e", 0.2712, 0.6859, 0.7212], ["Cl", "4e", 0.2825, 0.5418, 0.9985], ["Cl", "4e", 0.4569, 0.1676, 0.0966]], "relaxed_in": "r²SCAN+rVV10", "starting_structure": "a guess, made by putting other elements into another crystal's structure, and relaxing or resizing it with learned potentials"}, "values": {"band_gap_by_G₀W₀_plus_r²SCAN's_shift_by_spin–orbit_coupling_in_eV": 5.0, "least_direct_gap_by_G₀W₀_plus_r²SCAN's_shift_by_spin–orbit_coupling_in_eV": 5.11, "excess_of_the_least_direct_gap_over_the_band_gap_by_G₀W₀_plus_r²SCAN's_shift_by_spin–orbit_coupling_in_eV": 0.12}, "notes_on_the_results": {"notes": ["Band gap in G₀W₀, with spin–orbit coupling: 5.00 eV, indirect, from Γ to a point near k = (0.12, 0.33, 0.46). The least direct gap is 5.11 eV, at Γ. Here k is in the reciprocal axes of the conventional cell. Without the coupling the band gap is 5.63 eV. The steps and the error that follow are of that gap.", "In r²SCAN without rVV10, G₀W₀'s two edge states lie 4.07 eV apart. With bare exact exchange in place of r²SCAN's exchange and correlation they would lie 10.7 eV apart, so screening takes back 5.1 eV. The quasiparticles' weights Z are 0.79 at the top and 0.83 at the bottom.", "Convergence: 8 k-points, with the screening and the empty bands cut off at 100 eV, give an unconverged 5.35 eV. Extrapolating the mesh, from 4 and 8 points, changes that by −0.01 eV. Extrapolating the basis, by runs with harder PAW files and cutoffs of up to 260 eV on a coarser mesh, and by a remainder that is fitted to higher cutoffs in small cells, changes it by +0.29 eV. The numerical error is about ±0.07 eV, mostly from the basis."], "on_the_method": {"caveats": ["The numerical error is about ±0.07 eV, mostly from the basis."], "uncertainty_of_the_calculation": {"band gap": "0.07 eV"}}}, "run_times": {"this_calculation": ["G₀W₀@r²SCAN quasiparticle energies with their ground state, 2 runs (32 atoms): 57 s (1 k-point, 2,341 bands, 105 eV screening cutoff) and 61 s (4 k-points, 2,156 bands, 100 eV screening cutoff) on 16 vCPUs.", "G₀W₀@r²SCAN quasiparticle energies with their ground state, 3 runs (32 atoms): from 57 s (1 k-point, 4,440 bands, 165 eV screening cutoff) to 4.3 min (1 k-point, 8,610 bands, 260 eV screening cutoff) on 60 vCPUs (AMD EPYC), summing to 7.1 min.", "G₀W₀@r²SCAN quasiparticle energies with their ground state (32 atoms, 1 k-point, 2,156 bands, 100 eV screening cutoff): 67 s on 4 vCPUs (AMD EPYC).", "r²SCAN+rVV10 single point with band energies, 2 runs (32 atoms, 12 k-points): 6 s (bands at 3 k-points) and 22 s (bands at 1 k-point) on 16 vCPUs.", "r²SCAN single point (32 atoms, 12 k-points): 28 s on 4 vCPUs (AMD EPYC).", "r²SCAN single point (32 atoms, 48 k-points): 59 s on 16 vCPUs (Intel Xeon).", "r²SCAN single point with band energies, 6 runs (32 atoms, 12 k-points): from 7 s (bands at 3 k-points) to 47 s (bands at 30 k-points) on 16 vCPUs, summing to 1.9 min.", "r²SCAN+SOC single point with band energies (32 atoms, 12 k-points, with a search for the band edges over many further k-points): 66 s on 16 vCPUs (AMD EPYC).", "Together these used 8.9 vCPU-hours."]}}